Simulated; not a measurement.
{"formula": "CoSe2", "space_group": "Pnnm", "property": "electron–phonon coupling and superconductivity", "method": {"name": "An attempt at harmonic phonons and their coupling to the electrons by linear response in r²SCAN, without spin–orbit coupling, and then at the isotropic Eliashberg equations, with an assumed μ* of 0.13, the conventional value (arXiv:cond-mat/9604124), which we take at the phonons' root mean square energy", "program": "dft", "known_error": "In our tests on 39 superconductors it gave 0.3 to 5.5 times the measured transition temperature, and typically 1.3 times, on 20 its λ was typically 1.5 times the value inferred from experiment, and a few metals that hardly superconduct, or don't, got transitions of up to 12 K."}, "notes": ["Spin fluctuations are left out, and if they are strong here they would lower the transition, or remove it.", "The remaining notes are on the crystal's structure and ground state.", "Without a U, r²SCAN can turn an insulating sulfide or selenide with moments into a metal, as r²SCAN did GaV₄S₈ in our tests, though most such metals had no gap in HSE06 either.", "r²SCAN can give a metal moments that are too large, or that the real one lacks, and can choose the wrong order."], "caution": "Some of these results are doubtful; see the notes after them.", "values": {"electron_phonon_coupling_lambda": null, "superconducting_temperature_K": null}, "structure": {"cell": {"a": 4.859, "b": 5.875, "c": 3.659}, "sites": [["Co", "2a", 0, 0, 0], ["Se", "4g", 0.2055, 0.3749, 0]], "relaxed_in": "r²SCAN", "starting_structure": "a calculated one from the Materials Project"}, "ground_state": {"method": "r²SCAN", "program": "dft", "energy_above_hull_meV_per_atom": 0, "magnetic_order": "ferromagnetic"}, "notes_on_the_results": {"notes": ["No value is given. The ground state has moments, which a run in PBEsol didn't keep, and this calculation is of the crystal without them.", "The run for the linear response has 3.2 times as many states at the Fermi level as the ground state's, so its coupling could be that of another state. Relaxed again, its volume is 2.4% smaller. The run's numbers follow all the same. They may be far off.", "The DFT code relaxed the crystal again in r²SCAN, where its volume is 2.4% smaller. Linear response gave its harmonic phonons and their coupling to the electrons, on a mesh that stands for a supercell 12 Å wide. The electrons' smearing of 0.4 eV, with which the phonons were calculated, can hide a weak charge-density wave. For the sums over the Fermi surface, the phonons and their coupling were interpolated onto a much denser mesh.", "Coupling: λ = 0.53, with 0.92 states per eV per atom at r²SCAN's Fermi level. The density of states is averaged over much less than 0.1 eV, and a mean over that range differs from it. The phonons that couple have a logarithmic mean of 17.6 meV and a root mean square of 20.2 meV, so λ⟨ω²⟩ = 218 meV². That product goes inversely as the mass of the atoms that move, so it weighs light atoms most, and compares the strength of scattering only between crystals of like masses. The highest phonon is 32.1 meV.", "Phonons under 18.4 meV give half of λ. By wavevector, the 40% of the zone that couples most strongly gives half. The three lowest of the 18 branches give 32%. By the atoms that move, Co gives 0.18 and Se gives 0.36.", "Transition: the isotropic Eliashberg equations give 1.8 K with an assumed repulsion of μ* = 0.13 at the phonons' root mean square energy, 2.9 K with 0.10 and 1.0 K with 0.16. McMillan's formula gives 2.0 K, and Allen and Dynes's 2.1 K.", "The anisotropic equations, which let the gap vary over the Fermi surface as it can in a clean crystal, and follow the density of states away from the Fermi level, give 2.7 K. At a quarter of that temperature, the middle 90% of the states at the Fermi level have gaps of 0.23 to 0.55 meV, a spread of 89% of their mean.", "The coupling makes the electrons 1 + λ = 1.53 times as heavy, and with that their heat capacity over the temperature is γ = 9.98 mJ/(mol K²) per formula unit. The bands alone give a plasma energy of E = 3.9 eV and a Fermi speed of v = 0.33 × 10⁶ m/s, in the mean over directions. Without defects, the London penetration depth is then ħc√(1 + λ)/E = 62 nm. Mitrović's fit gives a superconducting gap of Δ = 0.276 meV for the isotropic transition, and so a coherence length of ħv/(πΔ(1 + λ)) = 163 nm.", "With an eighth of the points on the mesh for the Fermi surface, λ comes out within 1%, and the transition within 0.1 K. The full mesh's density of states is within 3% of the converged one. The phonons' own mesh wasn't refined. At q = (0, 0, 0.5), q = (0, 0.5, 0), q = (0.5, 0, 0), q = (0.5, 0, 0.5), q = (0.5, 0.5, 0) and q = (0.5, 0.5, 0.5) in the reciprocal axes of the cell that is given, where a distortion would double the primitive cell, the phonons are merely interpolated, so an instability there could be missed."]}, "run_times": {"this_property": ["r²SCAN single point, 2 runs (6 atoms): 4 s (90 k-points) and 15 s (840 k-points) on 4 vCPUs (Intel Xeon).", "r²SCAN relaxation (6 atoms, 360 k-points, 6 steps): 16 s on 4 vCPUs (Intel Xeon).", "r²SCAN DFPT electron–phonon coupling with its ground state, Boltzmann resistivity and Eliashberg equations (6 atoms, 486 k-points, 18-point q-mesh, 9,216-point fine k- and q-mesh): 16 min on 60 vCPUs (Intel Xeon).", "Together these used 16 vCPU-hours."]}}